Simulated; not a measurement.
{"formula": "TlAlBr4", "space_group": "P2/c", "property": "electric field gradients and quadrupole couplings", "method": {"name": "r²SCAN+rVV10", "program": "dft", "known_error": "In our tests on 74 crystals, 83 quadrupole couplings of various elements lay typically 10% from the measured ones, and within 25% four times in five, though small ones can be far off."}, "notes": ["The gradients are for atoms at rest. Vzz is the tensor's principal value of largest size. A coupling is the size of eQVzz/h, for the isotope's tabulated quadrupole moment Q (Stone, IAEA, INDC(NDS)-0833, 2021). A site's number counts its element's sites in the structure's order.", "Spin–orbit coupling is left out, which can move the gradients at and beside Tl. In our tests it moved some heavy elements' by next to nothing, and Bi's in Bi₂Se₃ by over half.", "We haven't compared a gradient at Tl1 and Tl2 with measurement, so the known error doesn't cover it.", "The remaining notes are on the crystal's structure and ground state.", "Without spin–orbit coupling, the gap in r²SCAN+rVV10 of a halide of Tl or Pb is typically about 10% too narrow.", "With spin–orbit coupling a gap in r²SCAN+rVV10 is usually too narrow, so it needn't be nearer the real one than the gap without."], "structure": {"cell": {"a": 8.583, "b": 7.377, "c": 13.104, "beta": 106.31}, "sites": [["Tl", "2e", 0, 0.1061, 0.25], ["Tl", "2f", 0.5, 0.6372, 0.25], ["Al", "4g", 0.2885, 0.2162, 0.0468], ["Br", "4g", 0.1545, 0.4264, 0.123], ["Br", "4g", 0.2019, 0.2554, 0.864], ["Br", "4g", 0.2168, 0.0704, 0.5892], ["Br", "4g", 0.436, 0.2654, 0.3933]], "relaxed_in": "r²SCAN+rVV10", "starting_structure": "a calculated one from the Materials Project"}, "values": {"sites": {"Tl1": {"Vzz_1e21_V_per_m2": 9.01, "asymmetry": 0.32}, "Tl2": {"Vzz_1e21_V_per_m2": -4.84, "asymmetry": 0.76}, "Al": {"Vzz_1e21_V_per_m2": -0.32, "asymmetry": 0.24, "isotope": "27Al", "quadrupole_coupling_size_MHz": 1.12, "highest_NQR_line_MHz": 0.333}, "Br1": {"Vzz_1e21_V_per_m2": 24.6, "asymmetry": 0.38, "Vzz_axis": "towards a neighbouring Al", "isotope": "79Br", "quadrupole_coupling_size_MHz": 184, "highest_NQR_line_MHz": 94.0}, "Br2": {"Vzz_1e21_V_per_m2": 25.2, "asymmetry": 0.26, "Vzz_axis": "towards a neighbouring Al", "isotope": "79Br", "quadrupole_coupling_size_MHz": 188, "highest_NQR_line_MHz": 95.1}, "Br3": {"Vzz_1e21_V_per_m2": 25.5, "asymmetry": 0.06, "Vzz_axis": "towards a neighbouring Al", "isotope": "79Br", "quadrupole_coupling_size_MHz": 190, "highest_NQR_line_MHz": 95.3}, "Br4": {"Vzz_1e21_V_per_m2": 27.0, "asymmetry": 0.2, "Vzz_axis": "towards a neighbouring Al", "isotope": "79Br", "quadrupole_coupling_size_MHz": 202, "highest_NQR_line_MHz": 101}}}, "ground_state": {"method": "r²SCAN+rVV10", "program": "dft", "energy_above_hull_meV_per_atom": 0, "magnetic_order": "none"}, "notes_on_the_results": {"notes": ["By Löwdin's projections, Br2's p orbital along the axis of Vzz holds 1.63 electrons, and the two across it 1.86 each on average; Br3's p orbital along the axis of Vzz holds 1.63 electrons, and the two across it 1.86 each on average; Br4's p orbital along the axis of Vzz holds 1.63 electrons, and the two across it 1.88 each on average. These counts move charge from anions to cations, so they compare only between sites with like neighbours, and to about 0.03 electron. In our tests such counts followed large changes of a gradient, but not always those of about 10%."]}, "run_times": {"this_property": ["r²SCAN+rVV10 single point with electric field gradients (24 atoms, 60 k-points): 17 s on 16 vCPUs (AMD EPYC).", "r²SCAN+rVV10 single point (24 atoms, 60 k-points): 22 s on 16 vCPUs (AMD EPYC).", "Together these used 10 vCPU-minutes."]}}